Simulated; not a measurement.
{"formula": "Ta2Pd9Cu", "space_group": "P4/mmm", "property": "plasma frequency and Fermi velocity", "method": {"name": "r²SCAN", "program": "The DFT code and BoltzTraP2 26.3.1", "known_error": "In our tests on 28 metals, its plasma frequencies missed the measured ones by 13% in the median and were mostly too high, most of all in the magnets Fe and FeSn, at 1.7 and 2.6 times the measured."}, "notes": ["BoltzTraP2 interpolated the bands from 300 irreducible k-points. The sums over the Fermi surface are at 300 K, without spin–orbit coupling. The plasma frequency is Drude's, unscreened. All electrons are taken to have one mean free path λ, which isn't calculated. Correlations that make electrons heavier are left out."], "values": {"plasma_frequency_eV": 2.97, "rms_fermi_velocity_1e5_m_per_s": 4.51, "resistivity_times_mean_free_path_1e-16_ohm_m2": 28.5, "lowest_plasma_frequency_eV": 2.14, "highest_plasma_frequency_eV": 3.31, "resistivity_times_mean_free_path_along_best_axis_1e-16_ohm_m2": 22.7, "resistivity_times_mean_free_path_along_worst_axis_1e-16_ohm_m2": 58.0}, "structure": {"cell": {"a": 3.915, "c": 11.672}, "sites": [["Ta", "2g", 0, 0, 0.322], ["Pd", "1c", 0.5, 0.5, 0], ["Pd", "2e", 0, 0.5, 0.5], ["Pd", "2h", 0.5, 0.5, 0.3352], ["Pd", "4i", 0, 0.5, 0.1681], ["Cu", "1a", 0, 0, 0]], "relaxed_in": "r²SCAN", "starting_structure": "a calculated one from the Alexandria database"}, "ground_state": {"method": "r²SCAN", "program": "dft", "energy_above_hull_meV_per_atom": 1, "magnetic_order": "none"}, "notes_on_the_results": {"notes": ["The plasma frequency is 3.31 eV in the ab plane and 2.14 along c, with a root mean square of 2.97. On their own k-mesh, these sums have 0.25 states per eV and atom at the Fermi level.", "The resistivity times λ is 22.7 × 10⁻¹⁶ Ω m² in the ab plane and 58.0 along c, with a harmonic mean of 28.5."]}, "run_times": {"this_property": ["r²SCAN single point with band energies (12 atoms, 256 k-points, bands at 56 k-points): 22 s on 4 vCPUs (AMD EPYC).", "r²SCAN single point with band energies, 4 runs (12 atoms, 256 k-points): from 12 s (bands at 126 k-points) to 30 s (bands at 320 k-points) on 16 vCPUs (AMD EPYC), summing to 84 s.", "BoltzTraP2, band interpolation and Boltzmann transport, 3 runs (12 atoms): from 4 s (7 bands, 56 irreducible k-points) to 6 s (8 bands, 300 irreducible k-points) on 4 vCPUs (Intel Xeon), summing to 15 s.", "Together these used 25 vCPU-minutes."]}}